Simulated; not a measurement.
{"formula": "Sc4NiC2", "space_group": "Cmcm", "property": "magnetic ground state among collinear orders", "method": {"name": "r²SCAN", "program": "dft", "known_error": "On metals with no moment on V to Ni or in an f shell in our tests, it told rightly whether a magnet has a net moment or is an antiferromagnet in 4 of 7, gave moments to 7 of 18 that have no magnetic order, and made weak magnets' moments several times too large. Its competing phases and elements may have used any of our builds. Put on one zero, their energies agreed within 0.13 meV per atom in nine of ten, but about one magnetic run in fifty ended in another state."}, "notes": ["The moments are spins alone, and a site's is that within a sphere whose radius is about 0.4 of its atom's shortest bond.", "A label such as Sc1 counts that element's sites, in the structure's order.", "The polarisation is averaged over about 0.1 eV.", "r²SCAN can give a metal moments that are too large, or that the real one lacks, and can choose the wrong order."], "caution": "Some of these results are doubtful; see the notes after them.", "structure": {"cell": {"a": 3.381, "b": 10.995, "c": 11.751}, "sites": [["Sc", "4a", 0, 0, 0], ["Sc", "4c", 0, 0.4444, 0.25], ["Sc", "8f", 0, 0.2669, 0.6055], ["Ni", "4c", 0, 0.1199, 0.25], ["C", "8f", 0, 0.366, 0.0667]], "relaxed_in": "r²SCAN", "starting_structure": "a calculated one from the Alexandria database"}, "values": {"magnetic_order": "ferromagnetic", "kind_of_order_is_decided_in_this_method": false, "net_moment_μB_per_formula_unit": 1.6, "magnetisation_T": 0.17, "site_moments_μB": {"Sc1": 0.13, "Sc2": 0.16, "Sc3": 0.11, "Ni": -0.05}, "spin_polarisation_at_fermi_level_percent": 61, "list_of_orders": [{"order": "parallel spins", "energy_meV_per_magnetic_atom": 0}, {"order": "spins opposed in half of the Sc2–Sc2 pairs at 6.00 Å", "energy_meV_per_magnetic_atom": 0.7}, {"order": "parallel spins (0.1 μB on Sc)", "energy_meV_per_magnetic_atom": 3.8}, {"order": "no moments", "energy_meV_per_magnetic_atom": 25}]}, "ground_state": {"method": "r²SCAN", "program": "dft", "energy_above_hull_meV_per_atom": 108}, "notes_on_the_results": {"notes": ["By their coarse meshes of k-points, the list's energies can be several meV off.", "The magnetic order is undecided, since the lowest states are too close to rank with confidence. One of them has opposed spins and no net moment, and the values are for another.", "No state is clearly lower than this one, of those found from 12 collinear starts. The list's distances and energies, per Sc, are from rougher runs with fewer k-points, on the structure relaxed from parallel spins. With the full k-points, and relaxed only where that promised a gain, the best other state lies 0.6 meV per Sc higher. One rougher run, whose opposed spins are slight within the atomic spheres, ended 2.1 meV per Sc above parallel spins, and isn't counted among the other states."]}}